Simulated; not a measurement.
{"fragment": "Ti(NH3)Cl", "formula": "TiH3NCl", "face": "TiN(100)", "about": "Part of a network of reactions for the thermal atomic layer deposition of TiN on itself. The slab was cut from the crystal at rev-vdW-DF2's lattice (a = 4.230 Å), and is 6.4 Å thick, with its lowest 50% of atoms held and N and Ti outermost. In rev-vdW-DF2 it had the lowest surface energy of 6 endings with the film's own formula, of 6 low-index faces that aren't polar, each in its smallest cell. In rev-vdW-DF2's tests of this slab with Cl, CO and an adatom, a finer k-mesh than the energies' moved an energy of adsorption by up to 0.03 eV (1.4%), a wider cell (where the site was the same) by 0.010 eV (0.5%), and more held layers by 0.12 eV (6.2%), where the percentages are of those energies' mean size. Its low work function can bring the program's warning of density in the vacuum, but 7.5 Å more vacuum moved the energies of NH₃, NH₂ and Br by under 0.001 eV (0.1% of their binding). Vibrations are taken on a rigid slab, so by the reduced mass the stretch of a bond to one of its N, other than H's, can be a quarter or more too low.", "method": "Plane-wave PAW DFT. rev-vdW-DF2 made the structures and vibrations, from starts that learned potentials proposed, and r²SCAN+rVV10, optB88-vdW and RPBE are single points on those structures. optB88-vdW is close kin to rev-vdW-DF2, so their agreement shows little, and RPBE has no dispersion, so it binds large fragments too weakly. A star marks what is adsorbed. Each fragment is alone in its cell on a clean face, where a film that grows is crowded and rough. Energies are electronic, with no zero-point energy unless they say so. The slab is Ti48N48, with its lowest 48 atoms held, in a cell of 1.07 nm² by 25 Å, with a dipole correction. Its k-mesh is 2×2 shifted for structures and 3×3 for energies, which are extrapolated from a Gaussian smearing of 0.2 eV. Each energy had a search for lower electronic states. rev-vdW-DF2's also tested for a magnet, and the other methods have spin only where it found one. Free molecules and solids were relaxed in rev-vdW-DF2 too, in cells and meshes of their own, and each method has one cutoff for them and the slab. Atoms count as bonded within 1.22 times the sum of their covalent radii plus 0.1 Å, and hollows of different stacking aren't told apart. Wavenumbers are with the slab held still, so by the reduced mass the stretch of a bond to one of its atoms is too low, by up to about half where that atom is much the lighter.", "search": "The learned potential PET-MAD relaxed 112 starts, which were made by docking it at random sites. It then tried 64 changes to the lowest. Another learned potential relaxed 144 more starts. DFT relaxed 6 of the proposed structures.", "known_errors": ["Against 9 binding energies of H, O and small molecules on Ru, Rh and Ir, derived from measurements, the mean absolute error was 0.33 eV (29% of the mean size) in rev-vdW-DF2, 0.49 (43%) in r²SCAN+rVV10, 0.33 (29%) in optB88-vdW and 0.29 (25%) in RPBE. In rev-vdW-DF2, all of them were too strong. RPBE's error is mostly that of NH₃ and two alkanes, which it binds too weakly or not at all. In rev-vdW-DF2, 7 differences between them of over 0.2 eV (0.61 on average) were 25% off, and 100% had the right sign. So rev-vdW-DF2 missed our pass mark (0.2 eV and 25%, with differences under 50% off and 85% right in sign). Trends between faces are barely tested. No measured case had a halogen, a precursor or a large ligand, or was on Mo or a compound.", "In all 26 whole reactions that were checked against tabulated enthalpies (of metal halides, carbonyls and RuO₄), all four methods put the way from the gaseous precursor to the film too far uphill, by a mean 1.6 to 1.9 eV a molecule (47% to 57% of the mean size). Their spread doesn't show this error, and how it's shared among the steps is unknown.", "A random 75 early fragments were searched again, about three times as hard and from another seed. In rev-vdW-DF2 that found a state over 0.1 eV lower (3% of a mean formation energy) in 6 of them, by at most 0.8 eV. The larger ones among them had had about 50 to 65 starts on PET-MAD, where later ones have 112."], "formation_energy_eV": {"reaction": "Ti(solid) + HCl(g) + NH3(g) → Ti(NH3)Cl* + 0.5 H2(g)", "rev-vdW-DF2": -1.82, "r²SCAN+rVV10": -2.1, "optB88-vdW": -2.01, "RPBE": -0.89, "range": "1.21 eV, 71% of their mean size (0.28 eV without RPBE)", "signs": "agree"}, "in_rev-vdW-DF2": {"bonded": "Ti to 1 N and 4 Ti; Cl to 1 Ti", "bonds_to_the_slab_Å": {"Ti1–N(s)": [1.9], "Ti1–Ti(s)": [2.74, 2.92, 3.05, 3.22], "Cl2–Ti(s)": [2.68]}, "own_bonds_Å": {"Ti1–Cl2": 2.33, "Ti1–N3": 2.21, "N3–H4": 1.03, "N3–H5": 1.03, "N3–H6": 1.03}, "bader_charge_e": 0.36, "bader_charges_e": {"Ti1": 1.09, "Cl2": -0.72, "N3": -1.15, "H4": 0.4, "H5": 0.37, "H6": 0.37}, "work_function_eV": {"clean": 3.17, "with_it": 2.83}, "d_band_centre_of_the_bonded_atoms_when_clean_eV": 0.79, "moment_of_the_cell_μB": 0.78, "largest_move_of_a_slab_atom_Å": 0.12, "wavenumbers_cm-1": "59 73 76 102 126 145 200 259 340 387 483 527 1139 1560 1570 3221 3349 3397", "poses_and_their_eV_above_it_on_the_structures_mesh": [["Ti to 1 N and 4 Ti; Cl to 1 Ti", 0.0], ["Ti to 2 N and 2 Ti", 0.15]], "structure_Å": "Ti1 0.00 0.00 1.89; Cl2 2.21 0.06 2.61; N3 -1.71 0.68 3.12; H4 -2.27 1.13 2.38; H5 -2.29 -0.07 3.54; H6 -1.51 1.37 3.85; Ti(s) -1.98 -0.77 -0.12; Ti(s) 0.59 -2.46 -0.11; Ti(s) -0.23 1.88 -0.09; Ti(s) 2.33 0.12 -0.07; N(s) 0.17 -0.29 0.02"}, "run_times": ["a search for a fragment's poses with the learned potential PET-MAD (102 atoms): 389 s on 16 vCPUs (Intel Xeon).", "relaxations with a learned potential, and not DFT (102 atoms): 23 s on one shared H100.", "rev-vdW-DF2 relaxation of a slab, 7 runs (96 to 102 atoms): 72 to 972 s each on 16 vCPUs (AMD EPYC, Intel Xeon).", "rev-vdW-DF2 single point on a slab, with a search for lower electronic states, 2 runs (96 atoms): 53 to 339 s each on 16 vCPUs (AMD EPYC, Intel Xeon).", "r²SCAN+rVV10 single point on a slab, with a search for lower electronic states (96 atoms): 141 s on 16 vCPUs (AMD EPYC).", "optB88-vdW single point on a slab, with a search for lower electronic states (96 atoms): 53 s on 16 vCPUs (AMD EPYC).", "RPBE single point on a slab, with a search for lower electronic states (96 atoms): 125 s on 16 vCPUs (Intel Xeon).", "rev-vdW-DF2 single point on a slab, with a search for lower electronic states (102 atoms): 332 s on 32 vCPUs (Intel Xeon).", "rev-vdW-DF2 force constants of an adsorbate by finite differences in the DFT code (102 atoms): 2,280 s on 16 vCPUs (Intel Xeon).", "r²SCAN+rVV10 single point on a slab, with a search for lower electronic states (102 atoms): 587 s on 32 vCPUs (Intel Xeon).", "optB88-vdW single point on a slab, with a search for lower electronic states (102 atoms): 367 s on 32 vCPUs (Intel Xeon).", "RPBE single point on a slab, with a search for lower electronic states (102 atoms): 233 s on 32 vCPUs (Intel Xeon)."]}